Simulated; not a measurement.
{"formula": "Ti3Pd2Pt", "space_group": "P4/mmm", "property": "Bader charges", "method": {"name": "r²SCAN, with Bader's analysis of the density", "program": "our DFT code", "known_error": "In our tests on over 100 crystals, our DFT code's and VASP's mean charges of an element differed by 0.01 e in the median, and by about 0.3 e at most, in perchlorates, where our DFT code's match a calculation with all the electrons."}, "notes": ["Sites are numbered by element in the order of the structure's list, and are given only where an element's atoms differ by 0.05 e or more.", "A Bader charge is not an oxidation state: in a salt it's usually smaller, and in an alloy it also counts how the atoms share the space.", "Our own script averages the atoms' charges, and gives any maximum of the density on a bond between two like atoms of a non-metal or metalloid to those atoms.", "Electrons between the atoms, as in an electride, count as an atom's unless the density has a maximum there.", "The values leave out spin–orbit coupling.", "The remaining notes are on the crystal's structure and ground state.", "r²SCAN can give a metal moments that are too large, or that the real one lacks, and can choose the wrong order."], "caution": "The crystal's structure or ground state is in some doubt; see the notes after the results.", "structure": {"cell": {"a": 2.826, "c": 11.581}, "sites": [["Ti", "1a", 0, 0, 0], ["Ti", "2g", 0, 0, 0.3343], ["Pd", "2h", 0.5, 0.5, 0.1659], ["Pt", "1d", 0.5, 0.5, 0.5]], "relaxed_in": "r²SCAN", "starting_structure": "a calculated one from the Alexandria database"}, "values": {"mean_charges_e": {"Ti": 1.31, "Pd": -1.24, "Pt": -1.45}, "charges_of_unlike_sites_e": {"Ti1": 1.26, "Ti2": 1.34}, "mean_basin_volumes_Å3": {"Ti": 10.5, "Pd": 20.0, "Pt": 21.1}}, "ground_state": {"method": "r²SCAN", "program": "our DFT code", "energy_above_hull_meV_per_atom": 37, "magnetic_order": "antiferromagnetic", "kind_of_order_is_decided_in_this_method": false}, "notes_on_the_results": {"notes": ["The remaining notes are on the crystal's structure and ground state.", "The magnetic order is undecided, since the lowest states are too close to rank with confidence."]}, "run_times": {"this_property": ["Our DFT code, r²SCAN single point with Bader charges (12 atoms, 648 k-points, spin-polarised): 30 s on 16 vCPUs (AMD EPYC)."]}}